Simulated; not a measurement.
{"film": "amorphous In–Ga–Zn oxide (In:Ga:Zn = 2:3:1)", "defect": "one H in an oxygen vacancy", "series": "Single H atoms in oxygen vacancies in amorphous In–Ga–Zn oxide (In:Ga:Zn = 2:3:1), from site to site", "method": "Plane-wave PAW DFT in our DFT code, at the one k-point (¼, ¼, ¼) and at the film's own fixed lattice. r²SCAN found the structures, with the middle of a smooth cutoff at 330 eV in the searches and then at 540 eV. HSE06, DD-PBE0 and HISS are single points at those structures, at 510 eV. DD-PBE0 has 1/ε∞ = 0.282 of exact exchange, by the film's calculated ε∞, and HISS is a double range-separated hybrid. An even number of electrons was relaxed without spin, and then tested for a lower magnetic state in r²SCAN, but in the hybrids only at saddles with a narrow gap. \"HSE06, relaxed\" is no single point, but has each structure converged again in HSE06. At each charge DFT relaxed starting structures about the site, and for a full shell that stayed there a learned potential proposed more. The lowest form at the site was taken, which needn't be the lowest in the cell. Where hops were searched, it then settled, step by step, into any lower minimum that it reaches with its electrons kept, either over less than 0.2 eV or, if that minimum is no hop away, by a way no higher than its lowest hop. Values are for the settled form unless they say otherwise. Only forms with the H on metal were searched, and a hydroxyl beside trapped electrons may lie lower. Further electrons count as the defect's if a metal within 4.2 Å of the H has a good share of them, so their trap may be a new bond beside it. Some starts at −1 moved metals or an O by 1 to 3 Å to make room for one, and how fast such a form arises is unknown. The learned potential followed up only the first round of those starts, and only where that gave a new or lower form. A formation energy has the Fermi level at the conduction edge, counts O from ½O₂ and H from ½H₂ at rest, and has Kumagai and Oba's correction for a charge's images. A level (q/q′) is the Fermi level at which those charges tie. Levels are counted from the same method's conduction edge in the perfect cell, with its atoms at rest, so a negative one is in the gap and a positive one in the band. That edge is at Γ, from a 2×2×2 mesh. Electrons that spread over more than a quarter of the atoms are the band's, and give no value. Atoms' shares and charges, lengths and harmonic wavenumbers are r²SCAN's. A free energy adds the ideal gas and three modes for each atom that comes or goes, and no other change in the film's vibrations or edges. To see whether the glass itself had relaxed, each full shell's form was undone, with any missing O put back in the best of up to 25 holes. A form one hop away wasn't, and may include such a gain. It's the end of one of the lowest few hops, and others may end lower. In, Ga and Zn count as bonded to O within 2.65, 2.35 and 2.5 Å, and to H within 2.45, 2.2 and 2.25. A bond to O is broken or made if it passes that by 0.15 Å on both sides. Coordinates are in Å from the O, the vacant site, the H or the middle of two H.", "film's_making": "The film is modelled by 8 cubic, periodic and stoichiometric cells of 174 atoms, with no surface and no hydrogen of their own. A learned potential cooled each from a melt, at 10 K/ps from 1,900 to 700 K, at no pressure. r²SCAN relaxed the cells to zero pressure, though a cube keeps a shear stress of about 1 GPa, and aged them: it put a vacancy (neutral, and +2) or a proton at each O, or a hydride beside each metal atom, relaxed, undid that and relaxed again, and kept any form that was over 0.04 eV lower with no O–O or metal–metal bond. A wider search can still find lower ones. A sputtered or ALD film isn't made so, and its structure may differ.", "known_errors": "At 34 sites r²SCAN's search was repeated with twice the effort and another seed. Of their 60 forms, 49 kept their energy within 0.05 eV. Seven came out lower, by up to 0.4 eV (about 30% of r²SCAN's gap), and four higher, by up to 0.75. Forms in five compositions were relaxed again in cells eight times as large, in r²SCAN at the lower cutoff and with no new search. Some bare vacancies then gave their electrons to the band, and fell by 0.4 to 1.5 eV (30% of r²SCAN's gap or more), so the small cell can hold forms that a film wouldn't. They were all three neutral ones whose filled level lay within 0.3 eV of the conduction edge, three of 13 from there to 0.7, and seven of nine at +1 within 0.6, but none of 13 deeper forms. With electrons kept at the defect, 39 levels moved by 0.05 eV (root mean square; 4% of that gap), and 81 formation energies by 0.06, but 20 others, in which more than five atoms move over 0.5 Å, by 0.18 (15%). At the same structures, 16 r²SCAN levels differed in VASP by 0.04 eV, and 40 formation energies by 0.07 (root mean squares; 3 and 5% of the gap). From each method's conduction edge, 29 levels lay on average 0.57 eV higher in r²SCAN than in the RPA with G₀W₀'s edge, and 0.40 higher in HSE06 (19 and 14% of G₀W₀'s gap). DD-PBE0's and HISS's differed from the RPA's by 2 and 5% of it (root mean squares), though their gaps are 17% wider. Those tests were made before starts that rearrange the film were added at −1. With about twice the starts, that form's energy then stayed within 0.05 eV at 11 of 16 sites, fell at two, by up to 0.7 eV (about half of r²SCAN's gap), and rose at three, by up to 0.5. In cells eight times as large, 20 forms with two electrons trapped beside one H were relaxed again too. Five of the nine whose filled level lay over r²SCAN's conduction edge or within 0.3 eV of it gave them to the band, but none of 11 deeper ones. With their electrons kept, their levels moved by 0.05 eV (root mean square; 3% of r²SCAN's gap). ", "lab_check": "We found no measured thermodynamic level or formation energy of this defect in an amorphous film, so those and their trends with composition are unchecked. In crystalline ZnO, r²SCAN makes H on an O site a shallow donor, as is observed. Five of hydrogen's harmonic wavenumbers in crystalline ZnO and In₂O₃ were 5.3% from measured ones in r²SCAN (root mean square, with the stretches' anharmonicity taken out), which just misses our bar of 5%. This defect's two were 8% low and 5% high. HSE06's gap of amorphous InGaZnO₄ is 21% under measured ones, and DD-PBE0's and HISS's are 8 to 9% over.", "cell": {"atoms": "In24 Ga36 Zn12 O102", "side_Å": 13.04, "film's_density_g/cm³": 5.81}, "site": "cell 4, site 168 (In2Ga), an O that was chosen at random, apart from its cell's others", "that_O_in_the_perfect_film": {"its_metals_(and_how_many_O_each_has)": "Ga at 1.83 Å (4 O), In at 2.01 Å (4 O), In at 2.33 Å (6 O)", "Bader_charge_e": -1.3, "electron's_potential_energy_over_the_mean_at_O_eV": 0.05, "atoms_within_3.5_Å_xyz": "O 0.00 0.00 0.00; Ga -0.40 -1.78 0.11; In 1.56 1.00 0.79; In -2.11 0.77 -0.62; O -2.02 -1.61 -0.70; Ga 0.75 1.17 -2.42; O -2.05 1.29 1.40; O 1.66 2.05 -1.03; O -1.09 1.32 -2.33; O 0.89 -2.82 -0.57; O -0.94 -2.09 1.96; Zn -1.82 -0.23 2.48; O 1.19 -0.54 -2.98; O 3.15 -0.08 1.50"}, "cell's_gap_eV": {"r²SCAN": 1.7, "HSE06": 2.83, "DD-PBE0": 3.84, "HISS": 3.78, "HSE06, relaxed": 2.9}, "calculated_static_permittivity_in_the_correction": 12.9, "charges": [{"charge": "+1", "starting_structures": "25", "hydrogen_is": "H on metal", "hydrogen": [{"nearest_O_Å": 2.621, "its_metals": "Ga at 1.67 Å (3 O), In at 1.82 Å (3 O)", "Bader_charge_e": -0.45}], "from_the_chosen_site_Å": 0.52, "film's_change": {"furthest_move": "O by 0.64 Å", "move_over_0.5_Å": "1 O"}, "atoms_within_3.5_Å_xyz": "H 0.00 0.00 0.00; Ga -0.76 -1.49 -0.03; In 1.00 1.34 0.73; O -1.83 1.59 0.99; O 0.48 -2.50 -0.78; O -2.32 -1.13 -0.88; O -1.30 -1.74 1.77; O 1.23 2.31 -1.13; O 2.65 0.25 1.35; In -2.64 1.18 -0.90; Ga 0.43 1.53 -2.64; Zn -2.16 0.17 2.26; O 0.84 -0.19 -3.14; O -1.41 1.58 -2.47; Zn 1.64 -1.76 -2.20", "H's_wavenumbers_cm⁻¹": [1856, 666, 616], "formation_energy_eV": {"r²SCAN": 3.18, "HSE06": 3.28, "DD-PBE0": 3.76, "HISS": 3.96, "HSE06, relaxed": 3.29}, "of_which_the_images'_correction_in_r²SCAN_eV": 0.12, "a_lower_form_one_hop_away": {"hop": "from H on metal to a hydroxyl", "barrier_in_r²SCAN_eV": 1.14, "formation_energy_eV": {"r²SCAN": 2.41, "HSE06": 2.41, "DD-PBE0": 2.9, "HISS": 3.21, "HSE06, relaxed": 2.45}}, "to_add_for_a_free_energy_eV": {"for its H, against 0.05 bar of H₂": {"100 °C": 0.31, "250 °C": 0.43}, "note": "Those two gases can't be in equilibrium together. In H₂, water sets a far lower potential for O, which wasn't calculated."}}, {"charge": "0", "starting_structures": "10, of which 1 trapped their charge elsewhere in the film and 5 gave electrons to the conduction band", "hydrogen_is": "H on metal", "hydrogen": [{"nearest_O_Å": 2.396, "its_metals": "In at 1.97 Å (3 O), In at 2.07 Å (5 O)", "Bader_charge_e": -0.41}], "trapped_electrons": {"of_the_highest_filled_level": "Ga with 3 O has 18% (and gains 0.37 e), In with 3 O has 15% (and gains 0.39 e)", "closest_of_those_metals": "Ga–In at 2.99 Å, against 3.47 in the perfect film"}, "from_the_chosen_site_Å": 2.35, "film's_change": {"furthest_move": "O by 0.51 Å", "move_over_0.5_Å": "1 O"}, "trapped_electrons'_Kohn–Sham_level_eV": {"r²SCAN": -0.47, "HSE06": -1.06, "DD-PBE0": -1.97, "HISS": -1.65, "HSE06, relaxed": -0.96}, "formation_energy_eV": {"r²SCAN": 4.48, "HSE06": 4.41, "DD-PBE0": 4.48, "HISS": 4.85, "HSE06, relaxed": 4.41}}, {"charge": "−1", "starting_structures": "80, of which 47 gave electrons to the conduction band and 9 went to another place or bonding", "hydrogen_is": "H on metal", "hydrogen": [{"nearest_O_Å": 2.494, "its_metals": "In at 1.78 Å (4 O)", "Bader_charge_e": -0.43}], "trapped_electrons": {"of_the_highest_filled_level": "Ga with 3 O has 20% (and gains 0.70 e), Ga with 3 O has 14% (and gains 0.49 e)", "closest_of_those_metals": "Ga–Ga at 2.43 Å, against 3.13 in the perfect film"}, "from_the_chosen_site_Å": 0.62, "film's_change": {"furthest_move": "O by 1.43 Å", "move_over_0.5_Å": "5 O and 1 Ga", "bonds_broken": "2 Ga–O", "bonds_made": "1 In–O, 2 Ga–O and 1 Zn–O"}, "atoms_within_3.5_Å_xyz": "H 0.00 0.00 0.00; In 0.84 0.79 1.35; Ga 0.45 1.21 -1.88; O 1.25 2.11 -0.46; Ga -0.94 -2.18 1.04; In -2.48 0.82 -0.18; O -0.38 -0.94 2.42; O -2.25 -1.42 -0.11; O 0.86 -0.48 -2.50; O -1.41 1.35 -1.86; O 0.48 -2.72 0.02; O -1.76 1.38 1.71; Zn 1.56 -1.99 -1.45; O 2.69 -0.03 1.94", "H's_wavenumbers_cm⁻¹": [1579, 885, 592], "trapped_electrons'_Kohn–Sham_level_eV": {"r²SCAN": -0.94, "HSE06": -1.69, "DD-PBE0": -2.62, "HISS": -2.37, "HSE06, relaxed": -1.7}, "formation_energy_eV": {"r²SCAN": 4.0, "HSE06": 3.67, "DD-PBE0": 3.29, "HISS": 3.67, "HSE06, relaxed": 3.63}, "of_which_the_images'_correction_in_r²SCAN_eV": 0.08, "to_add_for_a_free_energy_eV": {"note": "Those two gases can't be in equilibrium together. In H₂, water sets a far lower potential for O, which wasn't calculated."}}], "level_(+1/−1)_from_the_conduction_edge_eV": {"r²SCAN": 0.41, "HSE06": 0.19, "DD-PBE0": -0.23, "HISS": -0.15, "HSE06, relaxed": 0.17}, "that_level_with_the_lower_forms_one_hop_away_eV": {"r²SCAN": 0.79, "HSE06": 0.63, "DD-PBE0": 0.2, "HISS": 0.23, "HSE06, relaxed": 0.59}, "stable_charge_at_the_conduction_edge,_before_any_hop": {"r²SCAN": "+1", "HSE06": "+1", "DD-PBE0": "−1", "HISS": "−1", "HSE06, relaxed": "+1"}, "those_methods_agree_on_it": false, "formation_energy_of_this_site's_vacancy_with_no_H,_before_any_settling_elsewhere,_by_charge_eV": {"+2": {"r²SCAN": 4.3, "HSE06": 4.53, "DD-PBE0": 5.42, "HISS": 5.49, "HSE06, relaxed": 4.57}, "0": {"r²SCAN": 2.84, "HSE06": 2.63, "DD-PBE0": 2.69, "HISS": 3.02, "HSE06, relaxed": 2.63}}, "energy_of_filling_it_from_H₂,_for_each_H,_with_electrons_at_the_conduction_edge_eV": {"from charge 0 to +1": {"r²SCAN": 0.34, "HSE06": 0.66, "DD-PBE0": 1.07, "HISS": 0.94, "HSE06, relaxed": 0.67}, "from charge +2 to +1": {"r²SCAN": -1.12, "HSE06": -1.25, "DD-PBE0": -1.67, "HISS": -1.52, "HSE06, relaxed": -1.27}}, "notes": ["At charge 0, in r²SCAN, the highest filled level lies over the conduction edge or within 0.6 eV of it, so in a larger cell the band may take its electrons.", "In DD-PBE0 and HISS, the other charge is the stable one after that hop."], "note_on_the_runs": "A run of rough relaxations has up to four, with the time of all and the steps of the longest.", "run_times": ["rough r²SCAN relaxations of a search, in our DFT code, 11 runs (174 atoms): 73 to 298 s each on 8 vCPUs (AMD EPYC, Intel Xeon).", "relaxations with a learned potential, and not DFT, 2 runs (174 atoms): 7 to 8 s each on one shared H100.", "rough r²SCAN relaxations of a search, in our DFT code, 36 runs (174 atoms): 92 to 2,303 s each on 4 vCPUs (AMD EPYC, Intel Xeon).", "r²SCAN relaxation and single point, in our DFT code, 3 runs (174 atoms): 223 to 536 s each on 8 vCPUs (AMD EPYC, Intel Xeon).", "single points in HSE06, DD-PBE0, HISS, with the search for lower states, in our DFT code, 3 runs (174 atoms): 45 to 147 s each on one H100.", "HSE06 relaxation and single point, in our DFT code, 3 runs (174 atoms): 25 to 62 s each on one H100.", "r²SCAN force constants by finite differences, in our DFT code, 3 runs (174 atoms): 187 to 292 s each on 8 vCPUs (AMD EPYC, Intel Xeon).", "the molecule O₂ in each method, in our DFT code (2 atoms): 42 s on one H200.", "the molecule H₂ in each method, in our DFT code (2 atoms): 59 s on one H200.", "rough r²SCAN relaxations of a search, in our DFT code (174 atoms): 9 s on one H200.", "r²SCAN relaxation and single point, in our DFT code (174 atoms): 19 s on one H200.", "single points in HSE06, DD-PBE0, HISS, with the search for lower states, in our DFT code (174 atoms): 41 s on one H200.", "HSE06 relaxation and single point, in our DFT code (174 atoms): 30 s on one H200.", "single points in r²SCAN, HSE06, DD-PBE0, HISS, with the search for lower states, in our DFT code (174 atoms): 136 s on one H200.", "single points in HSE06, with the search for lower states, in our DFT code (174 atoms): 39 s on one H200."]}